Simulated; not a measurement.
{"formula": "CaGeTe2", "space_group": "P4/mmm", "property": "refractive index and optical absorption", "method": {"name": "r²SCAN+rVV10 by independent particles, moved to HSE06's gap, without excitons, local fields, phonons or spin–orbit coupling", "program": "dft", "known_error": "In our tests on 54 crystals with direct gaps over 1.2 eV, it missed the refractive index measured below the gap by 3% on average, while Abbe numbers were about a quarter too high, and absorption near the edge was often only half the measured."}, "notes": ["If p, d or f levels of Te form a band edge, spin–orbit coupling mixes them, which can shrink the spread between polarisations.", "The onsets share the error of HSE06's gap. In our tests on 150 semiconductors to which it gave 1 to 4 eV, HSE06 missed the measured gap by 0.3 eV on average, and was up to about 1 eV too narrow in ionic ones.", "The remaining notes are on the crystal's structure and ground state.", "Without spin–orbit coupling, a narrow gap in r²SCAN+rVV10 of a compound of Sb, Te, Hg or Tl can be too wide as well as too narrow.", "With spin–orbit coupling a gap in r²SCAN+rVV10 is usually too narrow, so it needn't be nearer the real one than the gap without."], "caution": "Some of these results are doubtful; see the notes after them.", "values": {"refractive_index_at_long_wavelengths": 4.6, "electronic_permittivity": 21.2, "refractive_index_at_589_nm": 3.39, "refractive_index_at_589_nm_by_polarisation": {"across c": 3.28, "along c": 3.73}, "birefringence_at_long_wavelengths": 0.364, "birefringence_at_589_nm": 0.45, "abbe_number": null, "onset_of_direct_absorption_at_1_per_μm_eV": 1.08, "onset_above_band_gap_eV": 0.04, "onset_of_direct_absorption_at_10_per_μm_eV": 1.43, "direct_absorption_at_589_nm_per_μm": 110, "efficiency_of_an_ideal_solar_cell_0.5_μm_thick_by_direct_absorption_percent": 30.7}, "structure": {"cell": {"a": 4.356, "c": 6.191}, "sites": [["Ca", "1a", 0, 0, 0], ["Ge", "1d", 0.5, 0.5, 0.5], ["Te", "1b", 0, 0, 0.5], ["Te", "1c", 0.5, 0.5, 0]], "relaxed_in": "r²SCAN+rVV10", "starting_structure": "a calculated one from the Open Quantum Materials Database"}, "ground_state": {"method": "r²SCAN+rVV10", "program": "dft", "energy_above_hull_meV_per_atom": 82, "magnetic_order": "none"}, "notes_on_the_results": {"notes": ["Every transition is moved up by 0.30 eV, which makes the least direct gap 1.04 eV, as in HSE06. That is also its band gap.", "The transition across r²SCAN+rVV10's least direct gap, at R, is allowed: its Kane energy 2|p|²/m is 6.53 eV, as a mean over polarisations (9.8 across c and 0.00 along c). Another strong transition lies only 0.09 eV higher, and isn't counted.", "Some polarisation reaches 1 per μm at 1.06 eV, and at 1.18 eV all of them do, a spread of 0.12 eV. By axis, it is first reached at 1.06 eV across c and 1.18 eV along c.", "Up to 8 eV, the mean ε₂, smoothed by 0.1 eV, has peaks of 61 at 1.9 eV, 8.5 at 5.2 eV and 7.1 at 6.9 eV.", "Light of 589 nm lies above the direct gap, so the index there is the real part of a complex one, which we haven't tested and which can change fast with the wavelength. The mean index doesn't rise from 656 nm to 486, where it is 6.69 and 2.45, so it has no Abbe number.", "Sunlight (AM1.5G) offers 46.1 mA/cm² above the band gap of 1.04 eV, of which a film 500 nm thick on a mirror, with no reflection at its front, absorbs 44.5. With only the radiative loss of a perfect absorber with that gap, a film's efficiency would be 30.7%.", "Spin–orbit coupling, which is left out, narrows the least direct gap by 0.13 eV, and may move the onsets by as much.", "The remaining notes are on the crystal's structure and ground state.", "Another structure of this formula, one from Alexandria in space group Pm, lies 35 meV per atom below the crystal."]}, "run_times": {"this_property": ["HSE06 single point with band energies (4 atoms, 108 k-points, bands at 4 k-points): 19 s on 16 vCPUs (Intel Xeon).", "r²SCAN+rVV10 single point with independent-particle optics (4 atoms, 256 k-points, 55 bands, k·p interpolation between the k-points): 35 s on 4 vCPUs (Intel Xeon).", "r²SCAN+rVV10 single point with independent-particle optics (4 atoms, 256 k-points, 1 k-point for the optics, 13 empty bands): 14 s on 4 vCPUs (Intel Xeon).", "Together these used 8.3 vCPU-minutes."]}}